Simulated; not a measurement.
{"material": "amorphous Ge₄₅As₁₇Se₃₈", "nominal_atomic_percent": {"As": 17.0, "Ge": 45.0, "Se": 38.0}, "how_its_cells_were_made": "A learned potential (a NEP) cooled 6 melts of about 100 atoms (starting temperature 1200 K) at 0.7 K/ps, under 0.3 GPa, and another, PET-MAD, annealed them. VASP, in r²SCAN+rVV10 without spin, then relaxed each glass's atoms and volume at 0 K. The melts were cooled under a load, which was chosen to bring six trial glasses near their measured densities. So fast a quench leaves more disorder than a real glass has, and the composition may really crystallise or unmix.", "cell": "Number 2 of 6. One cell's values scatter about the glass's.", "atoms_in_the_cell": {"As": 18, "Ge": 46, "Se": 39}, "structure": {"method": "A learned potential's quench, last relaxed in r²SCAN+rVV10 by our DFT code.", "cubic_cell_side_angstrom": 13.865, "positions_angstrom": {"As": [[6.73, 13.43, 1.28], [5.93, 13.44, 5.51], [9.34, 5.59, 7.44], [4.73, 11.34, 5.31], [11.98, 13.54, 11.42], [9.55, 3.66, 3.47], [2.44, 11.42, 1.83], [9.84, 13.51, 10.08], [0.3, 4.86, 12.38], [12.91, 13.61, 1.63], [1.08, 8.61, 13.52], [10.43, 2.83, 10.24], [3.34, 7.66, 13.51], [12.51, 2.13, 11.35], [0.81, 0.76, 0.25], [5.65, 9.58, 1.79], [8.75, 10.11, 11.09], [12.54, 9.87, 2.79]], "Ge": [[6.45, 9.89, 6.33], [6.3, 3.66, 6.11], [6.32, 13.49, 10.85], [6.69, 0.76, 3.47], [4.87, 5.75, 5.36], [0.23, 11.79, 2.84], [13.53, 9.29, 8.34], [12.43, 5.74, 0.09], [7.92, 2.17, 13.01], [2.59, 13.86, 1.7], [4.66, 3.04, 0.18], [4.06, 1.18, 5.34], [8.11, 2.27, 4.89], [11.83, 1.7, 5.08], [8.38, 12.52, 11.86], [7.92, 8.95, 2.54], [10.14, 9.53, 13.05], [4.92, 7.91, 6.63], [2.45, 5.35, 8.12], [0.46, 3.0, 1.37], [1.21, 7.56, 7.44], [6.71, 5.92, 9.77], [7.07, 6.32, 0.23], [6.5, 10.72, 13.53], [11.93, 6.8, 10.47], [13.75, 2.12, 9.22], [2.41, 13.84, 10.47], [11.42, 12.54, 13.75], [8.57, 9.72, 4.87], [8.91, 0.06, 0.05], [4.22, 13.34, 12.11], [4.0, 7.74, 2.01], [4.61, 0.57, 0.42], [0.1, 12.89, 10.05], [4.87, 11.7, 2.87], [3.56, 10.33, 9.15], [11.21, 4.84, 9.09], [9.67, 3.74, 12.38], [6.0, 13.04, 8.39], [2.54, 5.37, 13.3], [8.56, 12.79, 6.79], [10.85, 7.18, 12.7], [0.39, 8.31, 1.98], [12.38, 8.99, 5.1], [1.59, 11.12, 13.35], [1.97, 0.71, 4.02]], "Se": [[5.44, 6.13, 3.05], [2.66, 5.03, 5.63], [12.33, 10.35, 13.02], [0.44, 6.62, 10.7], [10.58, 1.55, 2.88], [9.46, 1.26, 6.6], [6.95, 8.8, 12.04], [3.39, 12.78, 8.43], [4.62, 2.45, 7.33], [6.26, 10.55, 8.7], [11.21, 4.14, 5.12], [4.51, 6.89, 8.77], [8.83, 6.86, 1.88], [4.98, 2.52, 3.53], [13.61, 7.02, 5.61], [2.16, 2.29, 9.95], [9.04, 10.59, 1.13], [4.21, 4.22, 12.02], [2.82, 4.1, 1.47], [13.14, 3.98, 7.84], [6.58, 2.04, 11.01], [10.19, 8.04, 5.39], [6.93, 3.68, 0.87], [9.5, 11.87, 4.63], [8.8, 5.97, 12.14], [3.92, 10.98, 12.35], [10.23, 11.87, 8.44], [12.83, 10.74, 6.61], [0.53, 2.59, 3.81], [0.83, 12.71, 4.96], [7.63, 4.0, 8.25], [13.46, 0.12, 7.97], [2.23, 8.16, 3.49], [13.01, 6.26, 2.32], [11.16, 3.72, 0.38], [2.86, 9.27, 6.67], [8.24, 7.44, 8.56], [11.41, 8.66, 9.13], [0.77, 10.59, 10.04]]}}, "density": {"method": "The volume that VASP's r²SCAN+rVV10 gave after the learned potential's quench.", "known_error": "It was about 4% under the measured density in 32 chalcogenide glasses and films.", "g_per_cm3": 4.84}, "thermal_conductivity": {"method": "Calculated by the harmonic theory of Allen and Feldman, in r²SCAN+rVV10 without spin, by our plane-wave PAW DFT code. That relaxed the cell's atoms again at its volume, to 0.003 eV/Å, and found its force constants by perturbation theory, at 300 eV and Γ. They were interpolated to 4×4×4 wavevectors, with the long-ranged forces of the Born charges. A mode's diffusivity sums its couplings to the others by the heat flux, and we gave that sum's delta function a Gaussian's standard deviation of 0.44 meV, which is four spacings of the lower half of the modes. The modes have Bose–Einstein statistics, and the structure is frozen at every temperature. Anharmonicity, the long free paths of sound waves, any electrons' heat and a film's interfaces are left out.", "known_error": "It usually reads low, and it failed its check on changes. For about 35 chalcogenide glasses and films at room temperature, it gave a median of about 0.75 of the measured value, and 0.6 to 1.15 for eight in ten. Most bulk selenides read about 0.7, as did Ge₂Sb₂Te₅, the best-measured film, while one laboratory's films and two Te-rich glasses mostly read high. It followed the changes among bulk Ge–Ga–Se glasses, but among like tellurides it did worse than assuming none. Other temperatures are unchecked, and many such glasses soften or crystallise below 600 K.", "at_300_k_w_per_m_k": 0.215, "along_x_y_and_z_at_300_k_w_per_m_k": [0.243, 0.221, 0.18], "by_temperature_w_per_m_k": {"100 K": 0.189, "150 K": 0.204, "200 K": 0.21, "250 K": 0.213, "300 K": 0.215, "400 K": 0.217, "500 K": 0.218, "600 K": 0.218}}, "dielectric_response": {"method": "Perturbation theory in r²SCAN+rVV10 by our DFT code, on one shifted k-point, with the ions' part from the harmonic modes at Γ. One soft mode can dominate that part in a cell.", "known_error": "These weren't checked against measurements, and defect levels in a quenched cell's gap can inflate them. In 99 chalcogenide cells the electronic constant was a median 6% above that of a method in VASP, and the static one 9%. In this cell, the program warned that the k-points may be too few for this response.", "electronic_dielectric_constant": 13.6, "static_dielectric_constant": 21.3, "mean_born_charges_e": {"As": -0.33, "Ge": 1.67, "Se": -1.82}}, "run_times": ["r²SCAN+rVV10 relaxation, perturbation theory with a field and Allen–Feldman sums in our DFT code (103 atoms): 1,029 s on 16 vCPUs (AMD EPYC)."]}